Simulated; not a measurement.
{"formula": "Ti6Co2Ir", "space_group": "Immm", "property": "Mössbauer parameters", "of": {"nucleus": "193Ir"}, "method": {"name": "r²SCAN", "program": "dft", "known_error": "These runs use's own PAW data, which differ from the ground state's."}, "notes": ["Spin–orbit coupling is left out, which can move the gradients at and beside Ir. In our tests it moved some heavy elements' by next to nothing, and Bi's in Bi₂Se₃ by over half.", "The remaining notes are on the crystal's structure and ground state.", "r²SCAN puts the magnetic metals Cr, Fe and Co too low in energy beside many of their compounds, so one that has been made can seem unstable, most of all where that element is among its competing phases."], "values": {"sites": {"Ir1": {"isomer_shift_mm_per_s": 2.36, "quadrupole_splitting_mm_per_s": 3.8, "Vzz_1e21_V_per_m2": 24.5, "asymmetry": 0.19, "Vzz_axis": "along c"}, "Ir2": {"isomer_shift_mm_per_s": 2.0, "quadrupole_splitting_mm_per_s": 0.74, "Vzz_1e21_V_per_m2": 4.72, "asymmetry": 0.25, "Vzz_axis": "along a"}}, "mean_isomer_shift_mm_per_s": 2.18}, "structure": {"cell": {"a": 8.045, "b": 8.218, "c": 8.217}, "sites": [["Ti", "8l", 0, 0.2158, 0.1745], ["Ti", "8m", 0.2996, 0, 0.2412], ["Ti", "8n", 0.3174, 0.2872, 0], ["Co", "4e", 0.1478, 0, 0], ["Co", "4i", 0, 0, 0.3543], ["Ir", "2b", 0, 0.5, 0.5], ["Ir", "2d", 0.5, 0, 0.5]], "relaxed_in": "r²SCAN", "starting_structure": "a calculated one from the Alexandria database"}, "ground_state": {"method": "r²SCAN", "program": "dft", "energy_above_hull_meV_per_atom": 76, "magnetic_order": "none"}, "notes_on_the_results": {"notes": ["The parameters are for atoms at rest. Velocities are for the γ ray of 73 keV. The splitting has the sign of eQVzz, for the ground level's tabulated quadrupole moment Q of +751 mb (Stone, IAEA, INDC(NDS)-0833, 2021). A site's number counts its element's sites in the structure's order.", "By Löwdin's projections in the DFT code, Ir1's d orbitals hold 8.00 electrons, and dxy + dx²−y² − (dxz + dyz)/2 − dz² is +0.02, with z along the axis of Vzz; Ir2's d orbitals hold 7.97 electrons, and dxy + dx²−y² − (dxz + dyz)/2 − dz² is +0.01, with z along the axis of Vzz. These counts move charge from anions to cations, so they compare only between sites with like neighbours, and to about 0.03 electron. A positive imbalance makes Vzz more positive, but uneven p orbitals, which aren't counted, often outweigh it.", "The isomer shift is against Ir metal, from the density at the nucleus by a straight line that is fitted to the measured shifts of 7 sites. So few sites make the known error itself unsure, and five of them are complex ions, which we calculated in salts of our own choice."]}, "run_times": {"this_property": ["r²SCAN single point with electric field gradients (18 atoms, 9×9×9 k-mesh): 2.5 min on 4 vCPUs (Intel Xeon).", "r²SCAN single point with electric field gradients on a coarser k-mesh as a check (18 atoms, 7×7×7 k-mesh): 1.9 min on 4 vCPUs (Intel Xeon).", "r²SCAN single point (18 atoms, 7×7×7 k-mesh): 25 s on 16 vCPUs (AMD EPYC).", "Together these used 24 vCPU-minutes."]}}